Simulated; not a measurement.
{"material": "Tl(0001) on TiSi₂(001) (C54 structure)", "family": "metal films on silicides and a germanide", "design": {"metal": "Tl(0001)", "substrate": "TiSi2(001)"}, "interface": "Tl(0001) on TiSi₂(001) (C54 structure)", "metal_structure": "hcp", "model": "A clean film on a clean face, at 0 K. It is strained to a common cell with at least six of its atoms to a layer, and never to a smaller one or a multiple of that, even where the two lattices match, so it usually meets the face at many different sites. The work of adhesion is the work to part them, or twice the metal's surface energy if that is less. The contact angle follows from it by the Young–Dupré equation.", "method": "r²SCAN+rVV10 with PAW at 450 eV, in the DFT code. The learned potential PET-MAD searched for the face's reconstruction and the film's placing, and DFT relaxed the lowest that it found, with the ceramic's lower half held and the film's outer layers rigid. There is no dipole correction. Each material's crystal and surface energy, and an insulator's band edges, were calculated once beforehand, and aren't among this design's timed runs.", "check_against_measurements": {"summary": "No measurement of wetting was found for these crystals, so the values are unchecked. On insulating oxides and halides, the same method's changes were 0.73 J/m² off, against 0.84 for predicting none.", "properties": {}}, "work_of_adhesion_J_per_m2": 0.94, "work_to_part_J_per_m2": 1.22, "work_to_part_before_sides_relax_J_per_m2": 1.26, "work_to_part_by_PET_MAD_J_per_m2": 0.98, "given_back_as_sides_relax_J_per_m2": {"film": 0.03, "ceramic": 0.01}, "contact_angle_degrees": 0, "metal_surface_energy_J_per_m2": 0.47, "ceramic_surface_energy_mean_of_both_faces_J_per_m2": 2.26, "first_layer_above_highest_ceramic_atom_angstrom": 2.69, "first_layer_to_nearest_ceramic_atom": {"Tl–Si": {"least_angstrom": 2.83, "mean_angstrom": 3.07, "film_atoms": 13, "film_atoms_near_the_least": 10, "near_means_within_angstrom": 0.35}, "Tl–Ti": {"least_angstrom": 2.94, "mean_angstrom": 3.24, "film_atoms": 13, "film_atoms_near_the_least": 7, "near_means_within_angstrom": 0.35}}, "in_the_top_angstrom_of_a_cell_of_the_bare_face": "1 Ti and 2 Si", "area_angstrom2": 137.1, "film_principal_strains": [0.0034, -0.0031], "angle_as_laid_between_film_shortest_in_plane_bond_and_face_shortest_repeat_degrees": 5.2, "k_mesh": [3, 3, 1], "crystals": ["TiSi₂ is indexed in Fddd, with a = 4.771 Å, b = 8.210 Å, c = 8.514 Å, as DFT relaxed it. It started from the Crystallography Open Database's entry 1532210, which PET-MAD relaxed first."], "structure_relaxed_by_PET_MAD": {"cell_angstrom": [[-11.846, 4.125, 0.0], [2.305, -12.375, 0.0], [0.0, 0.0, 28.575]], "elements": ["Si", "Si", "Si", "Si", "Si", "Si", "Si", "Si", "Si", "Si", "Si", "Si", "Si", "Si", "Ti", "Ti", "Ti", "Ti", "Ti", "Ti", "Ti", "Ti", "Ti", "Ti", "Ti", "Ti", "Ti", "Ti", "Si", "Si", "Si", "Si", "Si", "Si", "Si", "Si", "Si", "Si", "Si", "Si", "Si", "Si", "Ti", "Ti", "Ti", "Ti", "Ti", "Ti", "Ti", "Si", "Si", "Si", "Si", "Si", "Si", "Si", "Si", "Si", "Si", "Si", "Si", "Si", "Si", "Ti", "Ti", "Ti", "Ti", "Ti", "Ti", "Ti", "Si", "Si", "Si", "Si", "Si", "Si", "Si", "Si", "Si", "Si", "Si", "Si", "Si", "Si", "Tl", "Tl", "Tl", "Tl", "Tl", "Tl", "Tl", "Tl", "Tl", "Tl", "Tl", "Tl", "Tl", "Tl", "Tl", "Tl", "Tl", "Tl", "Tl", "Tl", "Tl", "Tl", "Tl", "Tl", "Tl", "Tl", "Tl", "Tl", "Tl", "Tl", "Tl", "Tl", "Tl", "Tl", "Tl", "Tl", "Tl", "Tl", "Tl", "Tl", "Tl", "Tl", "Tl", "Tl", "Tl", "Tl", "Tl", "Tl", "Tl", "Tl", "Tl", "Tl"], "positions_angstrom": [[-3.575, -7.642, 5.513], [-5.926, -3.518, 5.513], [-8.277, 0.607, 5.513], [1.172, -7.642, 5.513], [-1.178, -3.518, 5.513], [-3.529, 0.607, 5.513], [-8.323, -7.642, 5.513], [-3.617, -4.732, 5.513], [-5.968, -0.607, 5.513], [-6.014, -8.857, 5.513], [-10.716, -0.607, 5.513], [-1.22, -0.607, 5.513], [-1.266, -8.857, 5.513], [-8.365, -4.732, 5.513], [-5.97, -6.187, 5.5], [-8.321, -2.062, 5.5], [-10.671, 2.062, 5.5], [-1.222, -6.187, 5.5], [-3.573, -2.062, 5.5], [-5.924, 2.062, 5.5], [1.129, -10.312, 5.5], [-3.595, -6.187, 7.63], [-5.946, -2.062, 7.63], [-8.297, 2.062, 7.63], [1.152, -6.187, 7.63], [-1.198, -2.062, 7.63], [-1.245, -10.312, 7.63], [-8.343, -6.187, 7.63], [-5.99, -4.796, 7.63], [-8.341, -0.671, 7.63], [-10.692, 3.454, 7.63], [-1.243, -4.796, 7.63], [-3.593, -0.671, 7.63], [-3.64, -8.92, 7.63], [1.108, -8.92, 7.63], [-1.2, -7.579, 7.63], [-3.551, -3.454, 7.63], [-5.902, 0.671, 7.63], [-8.299, -3.454, 7.63], [-10.65, 0.671, 7.63], [1.15, -11.704, 7.63], [-5.948, -7.579, 7.63], [-2.416, -8.264, 9.767], [-4.769, -4.129, 9.772], [-7.122, 0.007, 9.761], [-9.517, -4.124, 9.767], [-0.02, -4.135, 9.765], [-2.373, 0.0, 9.778], [-7.166, -8.256, 9.778], [-2.375, -5.523, 9.779], [-4.719, -1.38, 9.771], [-4.77, -9.642, 9.782], [-9.479, -1.381, 9.775], [0.024, -1.382, 9.753], [-0.021, -9.631, 9.774], [-7.122, -5.51, 9.774], [-4.82, -6.881, 9.769], [-7.163, -2.74, 9.771], [-9.514, 1.373, 9.772], [-0.062, -6.878, 9.772], [-2.416, -2.749, 9.774], [-4.77, 1.391, 9.786], [-9.563, -6.873, 9.753], [-2.402, -4.125, 11.915], [-4.707, -0.015, 11.924], [-4.837, -8.254, 11.931], [-9.515, -0.018, 11.922], [0.004, -0.004, 11.904], [-0.018, -8.236, 11.924], [-7.143, -4.132, 11.913], [-2.428, -6.841, 11.876], [-4.837, -2.676, 11.869], [-7.083, 1.436, 11.899], [-9.45, -2.68, 11.88], [-0.006, -2.664, 11.84], [-0.082, -10.899, 11.896], [-7.21, -6.785, 11.899], [-4.713, -5.586, 11.862], [-7.126, -1.419, 11.858], [-9.475, 2.644, 11.892], [-0.091, -5.577, 11.873], [-2.316, -1.464, 11.89], [-2.433, -9.69, 11.928], [-9.54, -5.595, 11.847], [-14.071, -1.695, 14.621], [-13.211, -10.802, 14.533], [-17.574, -1.398, 14.561], [-12.646, -4.88, 14.684], [-14.7, -7.661, 14.758], [-16.67, -10.498, 14.624], [-9.16, -5.072, 14.614], [-16.018, -4.509, 14.759], [-18.076, -7.273, 14.612], [-8.323, -14.35, 14.524], [-19.528, -4.193, 14.538], [-9.76, -11.254, 14.627], [-11.236, -8.037, 14.555], [-9.951, -13.189, 17.524], [-11.407, -9.996, 17.472], [-13.444, -12.878, 17.497], [-10.811, -3.96, 17.514], [-12.82, -6.825, 17.43], [-14.846, -9.705, 17.506], [-19.196, -0.176, 17.571], [-14.283, -3.657, 17.471], [-16.317, -6.529, 17.452], [-18.327, -9.367, 17.489], [-17.786, -3.355, 17.467], [-7.931, -10.31, 17.447], [-9.384, -7.138, 17.454], [-14.07, -1.67, 20.317], [-13.209, -10.872, 20.317], [-17.538, -1.353, 20.317], [-12.627, -4.843, 20.317], [-14.652, -7.699, 20.317], [-16.676, -10.554, 20.317], [-9.16, -5.16, 20.317], [-16.095, -4.526, 20.317], [-18.12, -7.381, 20.317], [-8.298, -14.362, 20.317], [-19.563, -4.208, 20.317], [-9.741, -11.189, 20.317], [-11.184, -8.016, 20.317], [-9.935, -13.198, 23.075], [-11.378, -10.026, 23.075], [-13.403, -12.881, 23.075], [-10.797, -3.997, 23.075], [-12.821, -6.853, 23.075], [-14.846, -9.708, 23.075], [-19.175, -0.189, 23.075], [-14.264, -3.68, 23.075], [-16.289, -6.535, 23.075], [-18.314, -9.391, 23.075], [-17.732, -3.362, 23.075], [-7.91, -10.343, 23.075], [-9.353, -7.17, 23.075]]}, "structure_relaxed_by_DFT": {"cell_angstrom": [[-11.846, 4.125, 0.0], [2.305, -12.375, 0.0], [0.0, 0.0, 28.575]], "elements": ["Si", "Si", "Si", "Si", "Si", "Si", "Si", "Si", "Si", "Si", "Si", "Si", "Si", "Si", "Ti", "Ti", "Ti", "Ti", "Ti", "Ti", "Ti", "Ti", "Ti", "Ti", "Ti", "Ti", "Ti", "Ti", "Si", "Si", "Si", "Si", "Si", "Si", "Si", "Si", "Si", "Si", "Si", "Si", "Si", "Si", "Ti", "Ti", "Ti", "Ti", "Ti", "Ti", "Ti", "Si", "Si", "Si", "Si", "Si", "Si", "Si", "Si", "Si", "Si", "Si", "Si", "Si", "Si", "Ti", "Ti", "Ti", "Ti", "Ti", "Ti", "Ti", "Si", "Si", "Si", "Si", "Si", "Si", "Si", "Si", "Si", "Si", "Si", "Si", "Si", "Si", "Tl", "Tl", "Tl", "Tl", "Tl", "Tl", "Tl", "Tl", "Tl", "Tl", "Tl", "Tl", "Tl", "Tl", "Tl", "Tl", "Tl", "Tl", "Tl", "Tl", "Tl", "Tl", "Tl", "Tl", "Tl", "Tl", "Tl", "Tl", "Tl", "Tl", "Tl", "Tl", "Tl", "Tl", "Tl", "Tl", "Tl", "Tl", "Tl", "Tl", "Tl", "Tl", "Tl", "Tl", "Tl", "Tl", "Tl", "Tl", "Tl", "Tl", "Tl", "Tl"], "positions_angstrom": [[-3.575, -7.642, 5.513], [-5.926, -3.518, 5.513], [-8.277, 0.607, 5.513], [1.172, -7.642, 5.513], [-1.178, -3.518, 5.513], [-3.529, 0.607, 5.513], [-8.323, -7.642, 5.513], [-3.617, -4.732, 5.513], [-5.968, -0.607, 5.513], [-6.014, -8.857, 5.513], [-10.716, -0.607, 5.513], [-1.22, -0.607, 5.513], [-1.266, -8.857, 5.513], [-8.365, -4.732, 5.513], [-5.97, -6.187, 5.5], [-8.321, -2.062, 5.5], [-10.671, 2.062, 5.5], [-1.222, -6.187, 5.5], [-3.573, -2.062, 5.5], [-5.924, 2.062, 5.5], [1.129, -10.312, 5.5], [-3.595, -6.187, 7.63], [-5.946, -2.062, 7.63], [-8.297, 2.062, 7.63], [1.152, -6.187, 7.63], [-1.198, -2.062, 7.63], [-1.245, -10.312, 7.63], [-8.343, -6.187, 7.63], [-5.99, -4.796, 7.63], [-8.341, -0.671, 7.63], [-10.692, 3.454, 7.63], [-1.243, -4.796, 7.63], [-3.593, -0.671, 7.63], [-3.64, -8.92, 7.63], [1.108, -8.92, 7.63], [-1.2, -7.579, 7.63], [-3.551, -3.454, 7.63], [-5.902, 0.671, 7.63], [-8.299, -3.454, 7.63], [-10.65, 0.671, 7.63], [1.15, -11.704, 7.63], [-5.948, -7.579, 7.63], [-2.421, -8.256, 9.804], [-4.77, -4.126, 9.801], [-7.117, -0.003, 9.794], [-9.519, -4.12, 9.786], [-0.022, -4.127, 9.789], [-2.373, 0.004, 9.798], [-7.168, -8.252, 9.794], [-2.379, -5.524, 9.789], [-4.72, -1.394, 9.774], [-4.771, -9.654, 9.782], [-9.478, -1.402, 9.786], [0.02, -1.395, 9.779], [-0.034, -9.638, 9.787], [-7.129, -5.517, 9.798], [-4.819, -6.862, 9.772], [-7.162, -2.731, 9.793], [-9.503, 1.389, 9.787], [-0.062, -6.847, 9.786], [-2.415, -2.731, 9.793], [-4.766, 1.402, 9.791], [-9.562, -6.85, 9.78], [-2.414, -4.132, 11.942], [-4.704, -0.007, 11.93], [-4.837, -8.258, 11.925], [-9.485, -0.014, 11.94], [-0.003, 0.003, 11.941], [-0.041, -8.228, 11.94], [-7.131, -4.123, 11.964], [-2.448, -6.795, 11.904], [-4.791, -2.645, 11.896], [-7.115, 1.454, 11.919], [-9.491, -2.677, 11.906], [-0.007, -2.668, 11.883], [-0.038, -10.896, 11.913], [-7.206, -6.787, 11.918], [-4.769, -5.614, 11.889], [-7.106, -1.453, 11.901], [-9.507, 2.653, 11.912], [-0.025, -5.566, 11.905], [-2.324, -1.47, 11.919], [-2.414, -9.718, 11.954], [-9.524, -5.575, 11.88], [-14.012, -1.702, 14.675], [-13.213, -10.874, 14.59], [-17.564, -1.342, 14.642], [-12.703, -4.894, 14.689], [-14.71, -7.691, 14.776], [-16.707, -10.521, 14.708], [-9.186, -5.096, 14.681], [-16.051, -4.499, 14.77], [-18.078, -7.288, 14.647], [-8.31, -14.358, 14.564], [-19.552, -4.152, 14.562], [-9.742, -11.254, 14.687], [-11.28, -8.101, 14.57], [-9.997, -13.153, 17.521], [-11.362, -9.978, 17.453], [-13.449, -12.822, 17.472], [-10.838, -3.934, 17.475], [-12.759, -6.844, 17.408], [-14.81, -9.682, 17.484], [-19.204, -0.148, 17.54], [-14.288, -3.663, 17.466], [-16.279, -6.528, 17.452], [-18.363, -9.353, 17.478], [-17.769, -3.347, 17.436], [-7.889, -10.31, 17.428], [-9.339, -7.163, 17.4], [-14.07, -1.671, 20.195], [-13.208, -10.872, 20.195], [-17.537, -1.354, 20.195], [-12.626, -4.844, 20.195], [-14.651, -7.699, 20.195], [-16.676, -10.555, 20.195], [-9.159, -5.161, 20.195], [-16.094, -4.526, 20.195], [-18.119, -7.382, 20.195], [-8.297, -14.363, 20.195], [-19.562, -4.209, 20.195], [-9.74, -11.19, 20.195], [-11.183, -8.017, 20.195], [-9.934, -13.199, 22.953], [-11.377, -10.026, 22.953], [-13.402, -12.882, 22.953], [-10.796, -3.998, 22.953], [-12.82, -6.853, 22.953], [-14.845, -9.709, 22.953], [-19.174, -0.19, 22.953], [-14.264, -3.68, 22.953], [-16.288, -6.536, 22.953], [-18.313, -9.392, 22.953], [-17.731, -3.363, 22.953], [-7.91, -10.344, 22.953], [-9.353, -7.171, 22.953]]}, "work_of_adhesion_is_capped": "The calculated work to part is larger than the metal's own work of cohesion, so the work of adhesion is the latter. The work to part is the interface's, and a margin of under about 0.1 J/m² doesn't settle which would break first.", "run_times": ["search of a film's placings with PET-MAD (136 atoms): 88 s on 16 vCPUs (AMD EPYC).", "r²SCAN+rVV10 relaxation of a slab, 5 runs (52 to 136 atoms): 51 to 327 s each on 16 vCPUs (AMD EPYC, Intel Xeon)."]}